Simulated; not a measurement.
{"formula": "Na2NiInF7", "space_group": "Pnma", "property": "orbital make-up of the electronic states", "method": {"name": "r²SCAN+U (U = 2.4 eV on Ni), with Löwdin's projections of the states", "program": "our DFT code", "known_error": "In our tests on eleven compounds of Cr to Ni, VASP's U, which acts on other orbitals than our DFT code's, gave the d states 1 to 9 points more of the valence edge, in one made the lowest empty state another band's, and moved the d states' centre up by up to 0.4 eV and the anion's p down by up to 0.6 in the five where those were compared, while another choice of orbitals often changes a share by 10 to 60% of itself."}, "notes": ["Our DFT code projects the states on free atoms' orbitals, made orthogonal by Löwdin's method, and our own script averages over energy, so counts and shares are approximate.", "A shell's centre is the mean energy of the middle 80% of its filled states, over all its element's atoms, and its marks are the means around their 10% and 90% points. Its count includes its share of the bonds, so a formally empty shell has one too.", "What a shell has below the lowest energy that is counted, as in the 2s bands of N, O and F, is left out, so its count can be short.", "Energies are from the valence-band top, and states are counted down to −12 eV, or −17 for In 5s. A shell may have gaps between its marks, so its centre is a mean and needn't be a level. Weight in a distant band can pull a mark far out, and the centre too.", "The U lowers the filled states of the shell that it acts on and raises the empty ones, so these figures depend on its size.", "The shares of the highest filled and the lowest empty state are means over any states that are degenerate with them. Those within 0.3 eV can differ, since a flatter band nearby can outweigh that state.", "These states are calculated without spin–orbit coupling, which would split In 5p.", "The remaining notes are on the crystal's structure and ground state.", "In our tests on five chlorides and bromides, the gap in r²SCAN with a U was up to 1.5 eV too narrow. We have tested no fluoride, whose gap may be several eV too narrow.", "r²SCAN+U can choose the wrong magnetic order, or give one to a crystal that really has none."], "caution": "Some of these results are doubtful; see the notes after them.", "structure": {"cell": {"a": 10.249, "b": 7.311, "c": 7.458}, "sites": [["Na", "4a", 0, 0, 0], ["Na", "4c", 0.232, 0.25, 0.2542], ["Ni", "4b", 0, 0, 0.5], ["In", "4c", 0.2279, 0.25, 0.7271], ["F", "4c", 0.0742, 0.25, 0.4894], ["F", "4c", 0.1387, 0.25, 0.9781], ["F", "4c", 0.3472, 0.25, 0.5055], ["F", "8d", 0.1325, 0.5528, 0.3119], ["F", "8d", 0.128, 0.509, 0.7022]], "relaxed_in": "r²SCAN+U (U = 2.4 eV on Ni)", "starting_structure": "a calculated one from the Materials Project"}, "values": {"filled_shells": {"Ni 3d": {"electrons_per_atom": 8.1, "centre_eV": -1.43, "lower_mark_eV": -4.6, "upper_mark_eV": -0.1}, "In 5s": {"electrons_per_atom": 0.4, "centre_eV": -5.31, "lower_mark_eV": -5.7, "upper_mark_eV": -3.5}, "In 5p": {"electrons_per_atom": 0.5, "centre_eV": -3.71, "lower_mark_eV": -4.7, "upper_mark_eV": -2.2}, "F 2p": {"electrons_per_atom": 5.7, "centre_eV": -2.68, "lower_mark_eV": -4.6, "upper_mark_eV": -1.4}}, "shares_within_0.3_eV_of_the_valence_band_top_percent": {"Ni 3d": 71, "F 2p": 28, "the rest": 1}, "shares_within_0.3_eV_of_the_conduction_band_bottom_percent": {"In 5s": 29, "F 2p": 10, "Ni 3d": 1, "In 5p": 1, "the rest": 59}, "shares_of_the_highest_filled_state_percent": {"Ni 3d": 68, "F 2p": 31, "the rest": 1}, "shares_of_the_lowest_empty_state_percent": {"In 5s": 27, "F 2p": 8, "Ni 3d": 1, "the rest": 64}}, "ground_state": {"method": "r²SCAN+U", "program": "our DFT code", "energy_above_hull_meV_per_atom": 0, "magnetic_order": "antiferromagnetic"}, "notes_on_the_results": {"notes": ["The rest of the states lies in shells that aren't named, such as most elements' outer s, or in no orbital, as between the atoms. At the conduction-band bottom it is so large that the named shells are a poor description. Most metals' empty p shells aren't projected on, so their neighbours' counts and shares take in part of that weight."]}, "run_times": {"this_property": ["Our DFT code, r²SCAN+U single point with density of states (44 atoms, 48 k-points, 384-point k-mesh for the density of states, spin-polarised): 5.5 min on 16 vCPUs (AMD EPYC)."]}}